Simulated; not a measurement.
{"material": "amorphous SiO₂/largely crystalline HfO₂ with an oxide layer of 75% In and 25% Ge", "family": "dipole layers between amorphous silica and largely crystalline hafnia", "design": {"dopant": "Ge", "codopant": "In", "share": 75}, "added_cations_1e14_per_cm2": {"Ge": 1.81, "In": 5.44}, "method": "Learned potentials made this structure. NEP89 quenched the two films, and PET-MAD relaxed them, and then, with every mass set to 25 u, melted the middle of the stack at 5000 K, held it at 3200 K for 4.5 ps, cooled it to 1400 K in 9 ps and then to 100 K, and relaxed it. r²SCAN at 500 eV (PAW, Γ point, dipole correction) then relaxed it for up to 12 steps, towards 0.12 eV/Å. Atoms tagged 0 stayed where the potentials put them, and those tagged 2 moved as one body. The undoped stacks' and crystalline oxides' values were calculated beforehand in the DFT code, with the same PAW files. A threshold shift is the vacuum step of a blank, which is the same stack with a layer of HfO₂, less this stack's.", "check_against_measurements": "This method missed its check: for six elements, differences between mean shifts were 0.32 V off, where 0.25 was allowed and predicting no change gives 0.44. That supports a large change's direction, and not its size. The other quantities are unchecked. No measured shift was compared for Ge. No measured shift was compared for In.", "limits": "There is no silicon channel, gate metal or fixed charge, and the layer was put at the interface by hand. The potentials have no explicit long-range electrostatics. PET-MAD's energies favour large dipoles more than r²SCAN's do, so it probably exaggerates differences between layers. The slab's free faces can set its gap. The melt's height is fixed by an assumed volume for each oxide, which the added thickness mostly repeats.", "note": "This is one small glass. Its step scatters from glass to glass by 0.6 to 1.2 V, depending on the layer, so only the mean of many is a prediction. A state's shares are as the DFT code divides it among the atoms, and another division would give other shares.", "zero_of_the_shifts": "The blank only adds HfO₂ to HfO₂, which should shift nothing, yet its vacuum step lies 0.26 ± 0.05 V from that of the stack with no layer, for an unknown cause. So the zero of these shifts is unsure by about that much, and those from the blank were mostly more negative than the measured ones. This layer's mean shift is negative from the blank and positive from the stack with no layer, so the calculation doesn't show which way it moves a threshold.", "threshold_shift_of_all_cells_V": {"mean": -0.143, "standard_error": 0.076, "cells": 127, "mean_from_the_stack_with_no_layer": 0.118}, "r2SCAN": {"vacuum_step_hafnia_less_silica_eV": -2.295, "slab_gap_eV": 2.612, "highest_filled_state_shares": {"O": 0.96, "Si": 0.03, "Hf": 0.0, "In": 0.01, "Ge": 0.0}, "lowest_empty_state_shares": {"O": 0.54, "Si": 0.02, "Hf": 0.05, "In": 0.34, "Ge": 0.05}, "threshold_shift_V": 1.327, "largest_force_left_eV_per_angstrom": 0.439, "dopants": {"Ge": {"effective_coordination_number": 3.89, "oxygen_bond_angstrom": 1.757, "share_of_its_oxygens_on_Si": 0.12, "share_of_its_oxygens_on_Hf": 0.75}, "In": {"effective_coordination_number": 4.78, "oxygen_bond_angstrom": 2.126, "share_of_its_oxygens_on_Si": 0.44, "share_of_its_oxygens_on_Hf": 0.56}}, "Si_O_Si_bridges": 42, "oxygens_on_one_Si": 12, "O_O_bonds": 0}, "structure_from_the_learned_potentials": {"cell_angstrom": [10.5, 10.5, 29.0], "elements": "O O O Si O O Si O O Si Si Si O O Si Si O Si O Si O Si Si Si O O Si O Si O O O Si Si O O Si O O Si O O Si O O O O O O O O O O Si O Si Si O O Si O O O O O O O O Si O O O O Hf Hf O O O O O O O O Hf Hf O O Hf O O O Hf O O O O Hf Hf O O O O Hf O Hf O O O Hf O Hf Hf O O O O O Hf Hf Hf O O O Hf Hf O O Hf O Hf O O O Hf O Hf O O O O Hf O Hf O O O O In O In O O O In In In O O Ge O O O Ge O In", "tags": "011011110011110001000010000011011101011110111101000011001110011110001010212112212221211212111111112222111222212212111221122122111222221121122211111111111111111111111", "positions_angstrom": [[9.99, 1.163, 5.308], [6.324, 1.723, 10.553], [3.95, 6.032, 12.916], [6.334, 0.602, 7.098], [10.413, 8.43, 9.25], [8.693, 5.268, 12.393], [8.577, 3.822, 13.136], [0.984, 9.018, 11.538], [8.33, 4.993, 7.8], [7.31, 4.896, 9.064], [10.411, 1.655, 9.198], [3.668, 7.6, 9.224], [7.679, 10.032, 11.011], [0.483, 2.955, 9.963], [10.016, 8.405, 7.688], [2.273, 7.023, 6.918], [2.165, 5.665, 6.02], [7.842, 6.451, 11.62], [5.89, 4.426, 8.384], [10.462, 2.546, 6.097], [2.137, 4.033, 8.089], [7.879, 7.685, 5.874], [3.155, 1.814, 11.674], [8.198, 4.75, 6.184], [9.816, 9.944, 7.188], [5.176, 10.099, 6.546], [4.969, 8.501, 6.768], [7.59, 0.715, 6.079], [6.526, 3.233, 11.161], [7.568, 6.23, 10.004], [8.616, 7.689, 7.312], [3.854, 2.847, 12.66], [0.633, 2.428, 13.603], [8.152, 9.35, 12.392], [2.608, 6.528, 8.443], [7.686, 3.748, 10.13], [9.007, 10.452, 5.863], [1.585, 1.579, 12.524], [2.969, 2.425, 10.17], [7.446, 0.68, 9.913], [5.686, 10.409, 15.635], [3.49, 7.952, 6.323], [4.982, 5.956, 11.678], [8.582, 7.823, 12.016], [8.886, 1.354, 9.621], [6.814, 9.346, 13.374], [8.546, 9.016, 5.111], [9.749, 2.77, 12.801], [6.987, 0.029, 8.463], [0.841, 7.789, 6.967], [8.214, 6.169, 5.341], [1.482, 3.083, 5.736], [4.376, 6.86, 10.462], [6.578, 9.22, 14.943], [6.249, 7.796, 6.03], [5.566, 3.624, 6.985], [1.949, 3.643, 9.692], [6.362, 6.565, 12.266], [0.85, 0.348, 9.501], [2.477, 4.132, 6.504], [10.492, 2.224, 7.68], [2.712, 9.884, 14.725], [5.958, 7.827, 15.503], [9.878, 3.573, 17.657], [5.388, 4.43, 11.132], [5.664, 2.043, 7.298], [4.088, 3.887, 6.357], [4.992, 8.235, 8.357], [1.115, 9.296, 9.961], [6.736, 4.058, 5.937], [2.101, 4.847, 10.735], [9.41, 3.754, 5.754], [3.476, 0.402, 21.875], [8.849, 0.364, 19.719], [2.064, 5.659, 22.36], [2.314, 2.14, 20.095], [4.817, 2.214, 20.064], [8.685, 2.16, 23.84], [8.686, 9.156, 23.841], [3.959, 9.022, 17.039], [0.949, 0.409, 22.075], [6.2, 3.91, 22.075], [0.627, 9.16, 23.887], [6.47, 5.705, 18.484], [9.98, 0.408, 23.467], [10.015, 2.163, 19.915], [8.057, 9.234, 15.732], [2.065, 9.159, 22.36], [4.89, 5.544, 19.935], [8.686, 5.66, 23.842], [8.626, 3.96, 14.795], [8.902, 3.794, 19.765], [0.365, 1.561, 14.971], [0.028, 5.77, 16.369], [10.157, 5.357, 19.765], [7.614, 5.772, 20.15], [3.661, 7.344, 19.677], [6.221, 2.084, 18.685], [8.728, 7.403, 21.883], [3.435, 9.157, 23.833], [8.728, 0.404, 21.884], [0.626, 2.16, 23.888], [0.883, 9.196, 18.331], [2.332, 9.184, 20.084], [0.935, 5.73, 18.318], [6.201, 0.411, 22.075], [3.475, 3.906, 21.877], [0.947, 3.909, 22.072], [4.728, 7.409, 23.462], [2.218, 3.937, 18.008], [7.316, 9.16, 22.368], [2.063, 2.16, 22.36], [7.627, 9.185, 20.312], [5.874, 2.159, 23.888], [5.0, 7.052, 18.021], [3.679, 0.305, 11.687], [7.529, 2.071, 20.259], [4.728, 0.408, 23.46], [9.98, 3.908, 23.466], [3.7, 0.311, 16.106], [10.129, 0.352, 18.048], [0.95, 7.408, 22.074], [6.201, 7.41, 22.077], [3.626, 3.929, 19.804], [4.728, 3.909, 23.461], [5.875, 5.658, 23.889], [7.281, 0.351, 18.322], [5.871, 9.212, 17.968], [4.848, 9.13, 19.678], [7.315, 2.16, 22.367], [3.433, 2.157, 23.831], [3.435, 5.66, 23.832], [0.628, 5.658, 23.887], [9.98, 7.408, 23.466], [0.217, 8.851, 16.338], [8.802, 7.599, 19.855], [3.477, 7.405, 21.876], [4.808, 0.68, 18.04], [10.166, 7.414, 18.347], [8.725, 3.907, 21.884], [7.315, 5.66, 22.369], [5.875, 9.161, 23.888], [3.535, 0.411, 19.694], [2.217, 7.307, 18.191], [7.314, 3.79, 18.434], [7.938, 5.679, 16.811], [3.44, 2.325, 15.974], [2.634, 4.531, 12.7], [2.329, 5.608, 20.133], [9.892, 10.303, 15.126], [1.29, 3.832, 14.044], [9.341, 10.071, 13.193], [10.126, 9.233, 19.965], [9.017, 7.526, 16.526], [0.887, 2.059, 18.306], [2.216, 9.93, 12.778], [7.166, 3.169, 12.666], [3.386, 5.344, 15.806], [3.514, 3.87, 16.675], [2.637, 8.841, 9.514], [4.848, 3.865, 17.897], [7.439, 7.704, 18.253], [9.24, 4.549, 16.293], [2.251, 0.387, 17.949], [4.081, 7.214, 16.057]]}, "structure_after_r2SCAN": {"cell_angstrom": [10.5, 10.5, 29.0], "elements": "O O O Si O O Si O O Si Si Si O O Si Si O Si O Si O Si Si Si O O Si O Si O O O Si Si O O Si O O Si O O Si O O O O O O O O O O Si O Si Si O O Si O O O O O O O O Si O O O O Hf Hf O O O O O O O O Hf Hf O O Hf O O O Hf O O O O Hf Hf O O O O Hf O Hf O O O Hf O Hf Hf O O O O O Hf Hf Hf O O O Hf Hf O O Hf O Hf O O O Hf O Hf O O O O Hf O Hf O O O O In O In O O O In In In O O Ge O O O Ge O In", "tags": "011011110011110001000010000011011101011110111101000011001110011110001010212112212221211212111111112222111222212212111221122122111222221121122211111111111111111111111", "positions_angstrom": [[9.99, 1.163, 5.308], [6.275, 1.666, 10.444], [3.916, 6.156, 12.903], [6.334, 0.602, 7.098], [10.38, 8.385, 9.247], [8.654, 5.116, 12.423], [8.539, 3.555, 12.936], [0.874, 9.004, 11.498], [8.33, 4.993, 7.8], [7.31, 4.896, 9.064], [10.416, 1.66, 9.193], [3.673, 7.595, 9.215], [7.724, 9.894, 10.813], [0.518, 2.941, 9.97], [10.016, 8.405, 7.688], [2.273, 7.023, 6.918], [2.165, 5.665, 6.02], [7.856, 6.347, 11.648], [5.89, 4.426, 8.384], [10.462, 2.546, 6.097], [2.137, 4.033, 8.089], [7.879, 7.685, 5.874], [3.192, 1.847, 11.706], [8.198, 4.75, 6.184], [9.816, 9.944, 7.188], [5.176, 10.099, 6.546], [4.969, 8.501, 6.768], [7.59, 0.715, 6.079], [6.437, 3.173, 11.046], [7.587, 6.196, 10.032], [8.616, 7.689, 7.312], [3.825, 2.921, 12.695], [0.622, 2.266, 13.473], [8.095, 9.285, 12.245], [2.608, 6.528, 8.443], [7.65, 3.72, 10.105], [9.007, 10.452, 5.863], [1.673, 1.429, 12.488], [2.997, 2.44, 10.195], [7.46, 0.665, 9.868], [5.458, 10.238, 15.259], [3.49, 7.952, 6.323], [4.969, 5.942, 11.66], [8.594, 7.723, 12.065], [8.89, 1.383, 9.639], [6.636, 9.245, 13.024], [8.546, 9.016, 5.111], [9.782, 2.59, 12.576], [6.987, 0.029, 8.463], [0.841, 7.789, 6.967], [8.214, 6.169, 5.341], [1.482, 3.083, 5.736], [4.397, 6.866, 10.456], [6.392, 9.089, 14.582], [6.249, 7.796, 6.03], [5.566, 3.624, 6.985], [1.972, 3.651, 9.698], [6.368, 6.456, 12.282], [0.841, 0.329, 9.472], [2.477, 4.132, 6.504], [10.492, 2.224, 7.68], [2.892, 9.111, 14.275], [5.766, 7.716, 15.17], [9.704, 3.534, 17.238], [5.332, 4.411, 11.106], [5.664, 2.043, 7.298], [4.088, 3.887, 6.357], [4.992, 8.235, 8.357], [1.056, 9.275, 9.926], [6.736, 4.058, 5.937], [2.118, 4.858, 10.755], [9.41, 3.754, 5.754], [3.071, 0.107, 21.209], [8.467, 0.084, 19.049], [1.658, 5.364, 21.694], [1.938, 1.847, 19.427], [4.468, 1.954, 19.422], [8.279, 1.865, 23.174], [8.281, 8.861, 23.175], [3.635, 8.702, 16.568], [0.543, 0.114, 21.409], [5.794, 3.616, 21.409], [0.222, 8.865, 23.221], [6.066, 5.406, 17.791], [9.575, 0.114, 22.801], [9.641, 1.86, 19.207], [7.836, 9.051, 15.409], [1.66, 8.864, 21.694], [4.5, 5.255, 19.312], [8.28, 5.366, 23.176], [8.46, 3.356, 14.578], [8.535, 3.53, 19.131], [0.362, 1.423, 14.867], [-0.216, 5.542, 15.699], [9.708, 5.209, 19.256], [7.185, 5.418, 19.503], [3.33, 7.05, 18.979], [5.862, 1.828, 18.015], [8.323, 7.108, 21.217], [3.029, 8.862, 23.167], [8.323, 0.11, 21.218], [0.221, 1.865, 23.222], [0.586, 8.846, 17.721], [1.95, 8.923, 19.456], [0.552, 5.433, 17.817], [5.795, 0.116, 21.409], [3.07, 3.611, 21.211], [0.542, 3.614, 21.406], [4.323, 7.114, 22.796], [1.911, 3.69, 17.342], [6.911, 8.865, 21.702], [1.658, 1.865, 21.694], [7.253, 8.907, 19.655], [5.469, 1.864, 23.222], [4.551, 6.664, 17.321], [3.888, 0.401, 11.715], [7.151, 1.831, 19.6], [4.322, 0.113, 22.794], [9.575, 3.614, 22.8], [3.433, 0.0, 15.661], [9.722, 0.108, 17.269], [0.544, 7.113, 21.408], [5.796, 7.116, 21.411], [3.281, 3.633, 19.136], [4.323, 3.614, 22.795], [5.47, 5.364, 23.223], [6.911, 0.088, 17.698], [5.556, 8.843, 17.378], [4.486, 8.792, 19.095], [6.91, 1.865, 21.701], [3.028, 1.862, 23.165], [3.03, 5.365, 23.166], [0.223, 5.363, 23.221], [9.575, 7.113, 22.8], [0.102, 8.583, 15.708], [8.4, 7.26, 19.181], [3.072, 7.11, 21.21], [4.438, 0.392, 17.478], [9.758, 7.118, 17.673], [8.32, 3.612, 21.218], [6.91, 5.365, 21.703], [5.469, 8.866, 23.222], [3.176, 0.11, 19.08], [1.782, 7.046, 17.629], [7.041, 3.49, 17.693], [7.668, 5.512, 16.17], [3.191, 2.0, 15.44], [2.591, 4.574, 12.747], [1.917, 5.277, 19.483], [9.604, 10.314, 15.066], [1.206, 3.688, 13.946], [9.127, 10.146, 13.101], [9.734, 8.967, 19.246], [8.909, 7.26, 15.728], [0.561, 1.782, 17.583], [2.459, 9.697, 12.416], [7.099, 2.979, 12.511], [3.193, 5.098, 15.13], [3.186, 3.619, 16.001], [2.63, 8.82, 9.595], [4.53, 3.589, 17.248], [6.967, 7.331, 17.726], [8.973, 4.369, 15.845], [1.889, 0.076, 17.322], [3.786, 7.112, 15.058]]}, "run_times": ["melt and quench of 2 cells with the learned potential PET-MAD, 64 runs (165 atoms): 2,403 to 6,592 s each on 4 vCPUs (AMD EPYC, Intel Xeon).", "r²SCAN relaxation, 128 runs (165 atoms): 144 to 1,420 s each on 16 vCPUs (AMD EPYC, Intel Xeon).", "HSE06 single point, 4 runs (165 atoms): 436 to 690 s each on 16 vCPUs (AMD EPYC, Intel Xeon)."]}